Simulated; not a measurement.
{"formula": "ZrNiCuAl", "space_group": "P6_3mc", "property": "plasma frequency and Fermi velocity", "method": {"name": "r²SCAN", "program": "The DFT code and BoltzTraP2 26.3.1", "known_error": "In our tests on 28 metals, its plasma frequencies missed the measured ones by 13% in the median and were mostly too high, most of all in the magnets Fe and FeSn, at 1.7 and 2.6 times the measured."}, "notes": ["BoltzTraP2 interpolated the bands from 2208 irreducible k-points. The sums over the Fermi surface are at 300 K, without spin–orbit coupling. The plasma frequency is Drude's, unscreened. All electrons are taken to have one mean free path λ, which isn't calculated. Correlations that make electrons heavier are left out.", "These are the figures of the magnetic order that is given, and can change much with that order."], "caution": "The crystal's structure or ground state is in some doubt; see the notes after the results.", "structure": {"cell": {"a": 4.148, "c": 7.983}, "sites": [["Zr", "2b", "1/3", "2/3", 0], ["Ni", "2b", "1/3", "2/3", 0.334], ["Cu", "2b", "1/3", "2/3", 0.6666], ["Al", "2a", 0, 0, 0.2639]], "relaxed_in": "r²SCAN", "starting_structure": "a calculated one from the Open Quantum Materials Database"}, "values": {"plasma_frequency_eV": 2.98, "rms_fermi_velocity_1e5_m_per_s": 3.18, "resistivity_times_mean_free_path_1e-16_ohm_m2": 19.6, "lowest_plasma_frequency_eV": 2.03, "highest_plasma_frequency_eV": 3.35, "resistivity_times_mean_free_path_along_best_axis_1e-16_ohm_m2": 16.0, "resistivity_times_mean_free_path_along_worst_axis_1e-16_ohm_m2": 36.1, "spin_polarisation_of_current_percent": 27}, "ground_state": {"method": "r²SCAN", "program": "dft", "energy_above_hull_meV_per_atom": 8, "magnetic_order": "ferromagnetic", "kind_of_order_is_decided_in_this_method": false}, "notes_on_the_results": {"notes": ["The plasma frequency is 3.35 eV in the ab plane and 2.03 along c, with a root mean square of 2.98.", "The resistivity times λ is 16.0 × 10⁻¹⁶ Ω m² in the ab plane and 36.1 along c, with a harmonic mean of 19.6.", "The mean plasma frequency is 2.37 eV for the majority spin and 1.80 eV for the minority spin, which add in squares. In these sums the two spins have 0.28 and 0.22 states per eV and atom, with root-mean-square velocities of 3.36 and 2.93 × 10⁵ m/s. With one relaxation time, the current's spin polarisation is 27%, in favour of the majority spin.", "The remaining notes are on the crystal's structure and ground state.", "The magnetic order is undecided, since the lowest states are too close to rank with confidence. DFT often gives a metal weak moments that the real one lacks, so this one's may not be real."]}, "run_times": {"this_property": ["r²SCAN single point with band energies, 13 runs (8 atoms, 1,008 k-points, spin-polarised): from 10 s (bands at 64 k-points) to 42 s (bands at 320 k-points) on 16 vCPUs, summing to 5.7 min.", "BoltzTraP2, band interpolation and Boltzmann transport, 5 runs (8 atoms, 12 bands): from 6 s (64 irreducible k-points) to 56 s (2,208 irreducible k-points) on 4 vCPUs (AMD EPYC), summing to 87 s.", "Together these used 97 vCPU-minutes."]}}